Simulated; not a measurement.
{"title": "Selective deposition: binding and first reactions of MoO₂(acac)₂ [bis(acetylacetonato)dioxomolybdenum] on Si(100)-(2×1), with one H on each dimer atom", "notation": "A star marks what is bound to the surface. ·H marks a molecule or ligand that has taken up a hydrogen. acac is acetylacetonato.", "series": [{"series": "Selective deposition: MoO₂(acac)₂ [bis(acetylacetonato)dioxomolybdenum] on each surface", "what_changes": "the surface"}, {"series": "Selective deposition: each precursor on Si(100)-(2×1), with one H on each dimer atom", "what_changes": "the precursor"}], "method": {"slab": "The slab was cut from the bulk crystal, with 7 atomic layers and an H-capped back. The lowest 2 layers and their H are held. Its pattern was then repeated in a wider cell. For this record DFT relaxed all but the 64 held atoms of the slab's 160 (Si₁₁₂H₄₈), in a periodic cell of 15.37 by 15.37 Å at 90° (2.36 nm²) that is 32.5 Å high.", "dft": "Plane-wave PAW DFT, with a cutoff of 540 eV (around which the plane waves fade out), a 2×2 mesh of k-points shifted from Γ by 0.5 and 0.5 of a step, Gaussian smearing of 0.01 eV and a dipole correction. Each gas is one molecule in a box, at the same cutoff. Structures were converged on r²SCAN+rVV10's own forces, to 0.03 eV/Å unless a doubt says otherwise, by our optimiser, in which a learned potential only chooses the next point. Each energy is then a single point with a search for lower electronic states, magnetic ones included. The values in HSE06-D3(BJ), optB88-vdW, rev-vdW-DF2 and ωB97M-V are such single points on r²SCAN+rVV10's structures, and not those methods' own minima or saddles. ωB97M-V was run only where r²SCAN+rVV10 gives the slab a gap of over 1.2 eV in all the states concerned.", "search_for_poses": "Poses of the whole molecule were proposed by the learned potential PET-MAD-S 1.6.0 and another learned potential, from 240 starts and by brief heating. DFT relaxed 6 of the lowest. The bound state is the lowest that stayed whole, of those and of the reactions' own starts, and a lower one may exist.", "search_for_reactions": "The sorts of reaction were chosen by rule, from the molecule's groups and the face's sites. Each was searched with the potential PET-MAD (PET-MAD-S 1.6, learned from r²SCAN without spin), with D3(BJ) added, from many docked starts at a few sites of each kind and from the lowest poses, by climbing from half-made bonds and by driving them. A second search with a learned potential proposed further paths. DFT followed the likeliest paths of the likeliest sorts, going by their tops and by how firmly their products are held. A product is its own path's, where one was joined, and a lower one may lie at another site. A saddle has a negative curvature in DFT, and was followed down on both sides unless its outcome says otherwise. No barrier was searched for between the gas, the bound state and a path's own start. A lower path, or another reaction altogether, may exist.", "warnings": "The optimiser's points go through the program's interface for dynamics, which can warn of a trajectory's energy whenever the search jumps to an unrelated structure. A real change of electronic state at a given structure shows against its single point, and is then listed as a doubt.", "states": "All of these are r²SCAN+rVV10's, unless a key names another method. An atom's number is its place in the cell, and a bonded neighbour is any atom within about 1.3 times the sum of the covalent radii, which at a saddle can be a mere contact. Energies count from the surface before the step, with any arriving gas far away. An imaginary wavenumber is from DFT's curvature along a direction that the optimiser's model gave, so its size is a lower limit. Bader's charges are left out where their basins were doubtful, and on a slab with covalent bonds between like atoms, where their signs can mislead. Löwdin's are on another scale, and are too positive by the electrons that their orbitals miss, as their mean shows. Atoms' moments are Hirshfeld's. A slab's gap and edges are those of the whole thin slab at its k-points, surface states and underside included, so they aren't the material's own. Those points omit Γ, so they can overstate even the slab's gap, and serve only to compare states. Where a molecule has no bound empty level, its LUMO is a state of its box. The dipole is the whole cell's, and is positive where its positive end is on top. Lists of vibrations hold the other atoms still, and so can give a smaller imaginary one. Positions are those of the molecule and the atoms that hold it, with the vacuum along +z."}, "known_errors": ["This method's transition states missed our check against measurements: r²SCAN+rVV10 put 18 of 19, mostly of small molecules on silicon and metals, lower against the gas than experiments do, and was off by 0.38 eV on average (76% of their mean size, or 3.7 decades in a rate at 250 °C), and rev-vdW-DF2 by 0.30 eV (59%). A second check judged r²SCAN+rVV10's mean errors by pass marks that we fixed beforehand. Its measurements are mostly of small molecules, and its desorptions mostly of weakly bound ones, near 200 K. The 55 free-energy barriers to desorption from metals were 22% off, mostly too high, which passes, but is no better than guessing one value for all (rev-vdW-DF2 was 30% off, mostly too low, and misses). Without Au and Ag r²SCAN+rVV10's error is 32%, which would miss. The 31 on bare oxides and graphite were 18% off, which passes (rev-vdW-DF2 was 29% off, and misses). The 20 prefactors of desorption were 1.5 decades off, mostly too high, which only just passes, but is no better than guessing one value for all. The 16 free-energy barriers to a first reaction on metals were 26% off, mostly too low, which misses (rev-vdW-DF2 was 26% off, mostly too low, and misses). The 14 free-energy barriers to a layer's decomposition on metals were 51% off, mostly too high, which misses, and is no better than guessing one value for all (rev-vdW-DF2 was 50% off, and misses). The worst was four times too high, in a perfect layer that left its fragments no free site, and 3 more layers gave no value. The 10 chances that a precursor reacts at a collision were 4.2 decades off, too high in 8, which misses, and is no better than guessing one value for all (rev-vdW-DF2 was 4.0 decades off, too high in 8, and misses). About half of those references are our estimates from the dose that saturates a face, whereas the calculation is for its best site. The 12 chances that H₂ or CH₄ reacts at a collision with a metal were 1.6 decades off, too high in 12, which passes (rev-vdW-DF2 was 1.0 decades off, too high in 10, and passes). The 43 full layers' densities were 27% off, which misses. On metals the outcome was right for 42 of 43 molecules that react on heating, and 18 of 27 that leave whole, which misses. Another 5 of its slowest cases hadn't ended. No rate was checked for a precursor of Mo, Ru or Hf, on a native oxide, or for any precursor on a layer.", "In r²SCAN+rVV10, 39 bound states moved by 0.02 eV on average (1% of the binding), and by 0.2 eV at most. The tops of 34 fastest reactions moved by 0.11 eV (11% of the barrier): four were lower by 0.1 to 0.5 eV, and three were higher, the worst by 0.8 and 1.2 eV. Once a slower reaction's top fell by 0.5 eV, which made it the fastest. Both searches share their potentials and their rules for sites, so they can miss the same path.", "Outside the rates, energies are electronic ones, extrapolated to no smearing, with no zero-point, thermal or entropy terms and no spin–orbit coupling. They hold for this slab and coverage, and the slab's size wasn't varied for this case.", "The face is one ideal slab, without steps, defects or impurities other than any that its description names, and it carries one such molecule in each cell.", "These are calculated steps on ideal slabs, and no forecast of whether or where a film grows, even where the methods agree. A rule that we built on such steps called 22 of 50 published cases of selective deposition rightly (44%), where always saying “no selectivity” gets 25.", "Our H-terminated Si(100) is taken to keep all its H, but a dimer's loss of H₂ costs only 2.2 eV on average in r²SCAN+rVV10. So a hot face has some bare dimers, whose reactions are left out, and can outweigh those that are given."], "doubts": ["This is the flat monohydride, whereas a wafer that was last cleaned in HF is rougher and richer in H.", "Some of these results are doubtful; see the notes after them."], "binding": {"value": {"quantity": "adsorption energy, which is negative where it binds. With its sign turned it's the barrier to desorption, if none lies in the way of adsorption", "eV": {"r²SCAN+rVV10": -0.78, "HSE06-D3(BJ)": -1.02, "optB88-vdW": -1.01, "rev-vdW-DF2": -0.76, "ωB97M-V": -0.94}, "agreement": "The slab's 5 methods with dispersion agree on the sign, and span 0.26 eV, or 33% of r²SCAN+rVV10's value."}, "relaxed_poses_above_the_lowest_in_r²SCAN+rVV10_eV": "0.00 (it reacted), 0.63 (it reacted), 0.83, 0.90, 0.92, 0.92. These are the relaxations' own energies, before any search for a lower magnetic state.", "held_by": "no bond or hydrogen bond, going by distances", "shortest_distances_Å": {"its O to the face's Si": 3.19}, "states": {"the surface alone": {"bonded_neighbours_Å": {"Si81": "Si77 2.35, Si97 2.36, Si99 2.36, Si67 2.38", "Si92": "Si78 2.35, Si110 2.36, Si108 2.36, Si67 2.38"}, "loewdin_charges_e": {"Si81": 0.02, "Si92": 0.02, "mean of all atoms": 0.04}, "gap_eV": {"r²SCAN+rVV10": 1.99, "HSE06-D3(BJ)": 2.42}, "band_edges_from_the_vacuum_eV": {"r²SCAN+rVV10": {"highest_filled": -5.39, "lowest_empty": -3.4}, "HSE06-D3(BJ)": {"highest_filled": -5.63, "lowest_empty": -3.21}}, "dipole_e_Å": 0.08}, "the free molecule": {"bonded_neighbours_Å": {"Mo161": "O162 1.69, O163 1.69, O170 2.01, O184 2.01, O180 2.22, O166 2.22", "O163": "Mo161 1.69"}, "loewdin_charges_e": {"Mo161": 1.77, "O163": -0.45, "mean of all atoms": 0.04}, "homo_lumo_gap_eV": {"r²SCAN+rVV10": 3.36, "HSE06-D3(BJ)": 4.21}}, "the bound molecule": {"bonded_neighbours_Å": {"Si81": "Si99 2.35, Si97 2.35, Si77 2.36, Si67 2.38", "Si92": "Si110 2.36, Si108 2.36, Si78 2.36, Si67 2.38", "Mo161": "O162 1.69, O163 1.70, O184 2.00, O170 2.00, O166 2.20, O180 2.21", "O163": "Mo161 1.70"}, "loewdin_charges_e": {"Si81": 0.05, "Si92": 0.05, "Mo161": 1.77, "O163": -0.49, "mean of all atoms": 0.04}, "gap_eV": {"r²SCAN+rVV10": 1.73, "HSE06-D3(BJ)": 2.31}, "dipole_e_Å": 1.12}}, "vibrations": {"method": "r²SCAN+rVV10, harmonic, with imaginary wavenumbers written as negative", "moving_atoms": "C10H14MoO6", "zero_point_energy_less_the_reactants_eV": 0.0, "wavenumbers_per_cm": [3204, 3203, 3144, 3142, 3141, 3140, 3104, 3094, 3094, 3088, 3034, 3029, 3027, 3026, 1633, 1613, 1556, 1550, 1481, 1480, 1470, 1464, 1461, 1457, 1455, 1454, 1416, 1408, 1382, 1379, 1375, 1374, 1296, 1291, 1207, 1205, 1054, 1049, 1045, 1044, 1032, 1032, 1027, 1026, 982, 966, 962, 958, 957, 937, 795, 793, 675, 670, 663, 661, 563, 558, 553, 549, 459, 448, 422, 409, 378, 302, 280, 264, 260, 252, 247, 225, 211, 197, 182, 169, 164, 158, 135, 112, 104, 92, 67, 56, 53, 47, 38, 35, 34, 31, 25, 14, -8]}, "positions_Å": "Si67 7.69 3.85 12.51; Si77 7.68 0.01 12.25; Si78 7.69 7.67 12.26; Si81 7.68 1.82 13.76; Si92 7.69 5.87 13.78; Si97 5.76 1.20 14.96; Si99 9.62 1.20 14.94; Si108 5.76 6.50 14.96; Si110 9.63 6.50 14.96; Mo161 7.74 4.05 17.92; O162 7.87 5.72 18.17; O163 7.79 3.84 16.23; C164 7.93 -0.35 18.92; C165 8.41 1.06 18.76; O166 7.60 1.88 18.24; C167 9.73 1.41 19.13; C168 10.29 2.64 18.87; C169 11.73 2.92 19.11; O170 9.64 3.65 18.38; H171 7.79 -0.78 17.92; H172 6.95 -0.34 19.40; H173 8.63 -0.97 19.47; H174 10.37 0.64 19.54; H175 11.83 3.76 19.79; H176 12.25 2.05 19.51; H177 12.20 3.22 18.17; C178 6.71 3.35 22.27; C179 6.49 3.51 20.79; O180 7.50 3.79 20.10; C181 5.19 3.38 20.27; C182 4.88 3.59 18.93; C183 3.49 3.50 18.42; O184 5.75 3.87 18.02; H185 6.93 4.33 22.70; H186 5.85 2.92 22.78; H187 7.59 2.72 22.43; H188 4.38 3.14 20.94; H189 2.77 3.32 19.22; H190 3.24 4.42 17.90; H191 3.43 2.70 17.68"}, "reactions": [{"sort": "a reaction in which the face's Si–Si bond parts", "equation": "MoO₂(acac)₂ → MoC₁₀H₁₄O₅* + O*", "reacting_bonds": {"where_the_path's_search_began": "as in a pose that reacted while it was relaxed", "bonds_to_form": ["O162–Si97", "O162–Si107"], "bonds_to_break": ["Si97–Si107"]}, "outcome": "One saddle was found on the path.", "doubts": ["Some of these results are doubtful; see the notes after them."], "values": [{"quantity": "barrier, from the bound molecule to the highest saddle", "eV": {"r²SCAN+rVV10": 0.61, "HSE06-D3(BJ)": 0.77, "optB88-vdW": 0.59}}, {"quantity": "energy of the highest saddle, from the reactants apart", "eV": {"r²SCAN+rVV10": -0.17, "HSE06-D3(BJ)": -0.25, "optB88-vdW": -0.42, "rev-vdW-DF2": -0.19}, "agreement": "The slab's 4 methods with dispersion agree on the sign, and span 0.25 eV, or 147% of r²SCAN+rVV10's value."}, {"quantity": "reaction energy with all the products on the surface, from the reactants apart", "eV": {"r²SCAN+rVV10": -1.62, "HSE06-D3(BJ)": -2.1, "optB88-vdW": -1.78, "rev-vdW-DF2": -1.45}, "agreement": "The slab's 4 methods with dispersion agree on the sign, and span 0.65 eV, or 40% of r²SCAN+rVV10's value."}], "notes": ["Where two minima follow each other on the path, the saddle between them wasn't located. They can differ in conformation or in bonding.", "HSE06-D3(BJ)'s values are less sure, since the program warned of the saddle, intermediate 1 and the path's end (dispersion reference change)."], "states": [{"state": "the path's start", "is": "a minimum", "energy_eV": -0.7, "lengths_Å": {"O162–Si97": 3.15, "O162–Si107": 3.06, "Si97–Si107": 2.4}, "bonded_neighbours_Å": {"Si97": "H145 1.49, Si87 2.35, Si81 2.36, Si107 2.40", "Si107": "H155 1.48, Si89 2.35, Si91 2.36, Si97 2.40", "O162": "Mo161 1.71"}, "loewdin_charges_e": {"Si97": 0.17, "Si107": 0.18, "O162": -0.5, "mean of all atoms": 0.04}, "gap_eV": {"r²SCAN+rVV10": 1.8, "HSE06-D3(BJ)": 2.38}, "dipole_e_Å": 0.92}, {"state": "the saddle", "is": "a saddle", "energy_eV": -0.17, "lengths_Å": {"O162–Si97": 2.74, "O162–Si107": 1.76, "Si97–Si107": 2.65}, "angles_deg": {"Si107–Si97–O162": 38, "Si97–Si107–O162": 74}, "imaginary_wavenumber_per_cm": 155, "bonded_neighbours_Å": {"Si97": "H145 1.49, Si87 2.35, Si81 2.36, Si107 2.65", "Si107": "H155 1.51, O162 1.76, Si91 2.36, Si89 2.44, Si97 2.65", "O162": "Si107 1.76, Mo161 1.84"}, "loewdin_charges_e": {"Si97": 0.16, "Si107": 0.51, "O162": -0.63, "mean of all atoms": 0.04}, "moments_muB": {"cell": 0.0, "Mo161": 0.27}, "gap_eV": {"HSE06-D3(BJ)": 0.92}, "dipole_e_Å": 1.28}, {"state": "intermediate 1", "is": "a minimum", "energy_eV": -0.75, "lengths_Å": {"O162–Si97": 2.89, "O162–Si107": 1.64, "Si97–Si107": 3.67}, "bonded_neighbours_Å": {"Si97": "H145 1.49, Si87 2.31, Si81 2.31", "Si107": "H155 1.50, O162 1.64, Si89 2.35, Si91 2.36", "O162": "Si107 1.64, Mo161 1.95"}, "loewdin_charges_e": {"Si97": 0.17, "Si107": 0.72, "O162": -0.75, "mean of all atoms": 0.04}, "moments_muB": {"cell": 0.0, "Mo161": 0.77, "Si97": -0.54}, "gap_eV": {"r²SCAN+rVV10": 1.1, "HSE06-D3(BJ)": 1.47}, "dipole_e_Å": 1.02}, {"state": "the path's end", "is": "a minimum", "energy_eV": -1.62, "lengths_Å": {"O162–Si97": 1.71, "O162–Si107": 1.7, "Si97–Si107": 3.1}, "bonded_neighbours_Å": {"Si97": "H145 1.48, O162 1.71, Si87 2.35, Si81 2.36", "Si107": "H155 1.48, O162 1.70, Si89 2.34, Si91 2.35", "O162": "Si107 1.70, Si97 1.71, Mo161 2.36"}, "loewdin_charges_e": {"Si97": 0.69, "Si107": 0.68, "O162": -0.76, "mean of all atoms": 0.04}, "gap_eV": {"r²SCAN+rVV10": 0.39, "HSE06-D3(BJ)": 1.17}, "dipole_e_Å": 0.5, "other_bonds_since_the_reactants": "Mo161–O162 parted"}], "vibrations_at_its_top": {"method": "r²SCAN+rVV10, harmonic, with imaginary wavenumbers written as negative", "moving_atoms": "C10H16MoO6Si2", "zero_point_energy_less_the_reactants_eV": 0.0, "wavenumbers_per_cm": [3206, 3206, 3147, 3146, 3145, 3142, 3102, 3096, 3095, 3092, 3036, 3028, 3028, 3024, 2155, 2014, 1603, 1594, 1559, 1541, 1479, 1475, 1470, 1465, 1462, 1457, 1456, 1448, 1401, 1400, 1382, 1380, 1376, 1370, 1300, 1288, 1211, 1207, 1052, 1046, 1045, 1041, 1035, 1032, 1030, 1023, 1004, 966, 961, 960, 956, 954, 803, 798, 683, 675, 663, 655, 649, 606, 584, 578, 563, 554, 543, 512, 463, 448, 442, 422, 411, 349, 343, 329, 299, 289, 284, 280, 267, 253, 248, 245, 225, 220, 212, 187, 177, 171, 166, 152, 140, 129, 115, 108, 90, 79, 70, 58, 54, 47, 41, 28, 18, 15, -177]}, "positions_Å": {"the saddle": "Si81 7.66 1.78 13.75; Si87 3.84 1.82 13.71; Si89 3.91 -1.76 13.76; Si91 7.70 -1.82 13.72; Si97 5.72 1.20 14.97; Si107 5.88 -1.44 15.17; H145 5.73 1.86 16.30; H155 5.62 -2.77 15.85; Mo161 6.78 -0.54 18.41; O162 6.70 -0.79 16.58; O163 7.83 0.74 18.59; C164 5.61 -1.01 22.62; C165 5.48 -0.60 21.19; O166 6.52 -0.76 20.48; C167 4.28 -0.05 20.71; C168 4.10 0.43 19.42; C169 2.82 1.05 19.00; O170 5.00 0.39 18.50; H171 6.47 -0.51 23.06; H172 5.80 -2.08 22.66; H173 4.71 -0.78 23.19; H174 3.46 0.05 21.40; H175 2.35 0.41 18.24; H176 2.13 1.18 19.83; H177 3.01 2.01 18.52; C178 4.37 -4.33 18.25; C179 5.58 -3.46 18.40; O180 5.37 -2.23 18.55; C181 6.87 -4.04 18.40; C182 8.04 -3.31 18.56; C183 9.37 -3.98 18.67; O184 8.09 -2.02 18.63; H185 3.98 -4.20 17.24; H186 4.58 -5.39 18.40; H187 3.59 -4.00 18.94; H188 6.95 -5.11 18.32; H189 9.28 -5.06 18.69; H190 9.99 -3.68 17.82; H191 9.87 -3.62 19.57", "the path's end": "Si81 7.70 1.83 13.76; Si87 3.83 1.81 13.71; Si89 3.81 -1.82 13.69; Si91 7.71 -1.83 13.74; Si97 5.75 1.54 15.05; Si107 5.74 -1.56 15.00; H145 5.67 2.52 16.15; H155 5.68 -2.57 16.08; Mo161 6.30 0.01 18.02; O162 5.74 -0.02 15.73; O163 7.43 1.19 17.56; C164 6.19 0.12 22.33; C165 5.79 0.41 20.91; O166 6.53 -0.17 20.04; C167 4.69 1.22 20.66; C168 4.22 1.66 19.41; C169 2.99 2.51 19.34; O170 4.76 1.40 18.29; H171 7.19 0.52 22.50; H172 6.25 -0.96 22.47; H173 5.50 0.56 23.05; H174 4.14 1.58 21.52; H175 2.16 1.90 18.97; H176 2.71 2.93 20.31; H177 3.14 3.31 18.61; C178 3.18 -3.01 18.90; C179 4.54 -2.49 18.56; O180 4.60 -1.24 18.23; C181 5.65 -3.33 18.59; C182 6.95 -2.94 18.23; C183 8.04 -3.94 18.05; O184 7.25 -1.73 17.95; H185 2.55 -2.99 18.01; H186 3.21 -4.03 19.29; H187 2.71 -2.35 19.63; H188 5.49 -4.37 18.84; H189 7.79 -4.90 18.51; H190 8.21 -4.11 16.98; H191 8.98 -3.56 18.46"}, "notes_on_the_results": {"doubts": ["By the path's end, Mo161–O162 parted too. The energies include that."]}}, {"sort": "addition of the face's Si–H to its oxo ligand", "equation": "Si–H* + MoO₂(acac)₂ → Si–(MoO₂(acac)₂·H)*", "reacting_bonds": {"where_the_path's_search_began": "at a SiH bonded to three Si, with that group's own hydrogen", "bonds_to_form": ["H155–O163", "O162–Si107"], "bonds_to_break": ["Si107–H155"]}, "outcome": "One saddle was found on the path.", "doubts": ["Some of these results are doubtful; see the notes after them."], "values": [{"quantity": "barrier, from the bound molecule to the highest saddle", "eV": {"r²SCAN+rVV10": 1.03, "HSE06-D3(BJ)": 1.14, "optB88-vdW": 1.02, "rev-vdW-DF2": 0.93}, "agreement": "The slab's 4 methods with dispersion span 0.21 eV, or 20% of r²SCAN+rVV10's value."}, {"quantity": "energy of the highest saddle, from the reactants apart", "eV": {"r²SCAN+rVV10": 0.24, "HSE06-D3(BJ)": 0.12, "optB88-vdW": 0.01, "rev-vdW-DF2": 0.17}, "agreement": "The slab's 4 methods with dispersion agree on the sign, and span 0.23 eV, or 96% of r²SCAN+rVV10's value."}, {"quantity": "reaction energy with all the products on the surface, from the reactants apart", "eV": {"r²SCAN+rVV10": -1.58, "HSE06-D3(BJ)": -2.1, "optB88-vdW": -1.4, "rev-vdW-DF2": -1.16}, "agreement": "The slab's 4 methods with dispersion agree on the sign, and span 0.94 eV, or 59% of r²SCAN+rVV10's value."}], "notes": ["Where two minima follow each other on the path, the saddle between them wasn't located. They can differ in conformation or in bonding.", "HSE06-D3(BJ)'s values are less sure, since the program warned of the saddle, intermediate 2 and the path's end (dispersion reference change)."], "states": [{"state": "the saddle", "is": "a saddle", "energy_eV": 0.24, "lengths_Å": {"H155–O163": 1.14, "O162–Si107": 2.38, "Si107–H155": 1.87}, "angles_deg": {"Si107–H155–O163": 158, "H155–Si107–O162": 63}, "imaginary_wavenumber_per_cm": 297, "bonded_neighbours_Å": {"Si107": "H155 1.87, Si91 2.35, Si89 2.37, Si97 2.44", "H155": "O163 1.14, Si107 1.87", "O162": "Mo161 1.74", "O163": "H155 1.14, Mo161 1.79"}, "loewdin_charges_e": {"Si107": 0.07, "H155": 0.23, "O162": -0.48, "O163": -0.52, "mean of all atoms": 0.04}, "gap_eV": {"r²SCAN+rVV10": 1.11, "HSE06-D3(BJ)": 1.74}, "dipole_e_Å": 1.46}, {"state": "the path's end", "is": "a minimum", "energy_eV": -1.58, "lengths_Å": {"H155–O163": 0.97, "O162–Si107": 1.62, "Si107–H155": 4.14}, "bonded_neighbours_Å": {"Si107": "O162 1.62, Si91 2.36, Si89 2.36, Si97 2.43", "H155": "O163 0.97", "O162": "Si107 1.62, Mo161 1.93", "O163": "H155 0.97, Mo161 1.91"}, "loewdin_charges_e": {"Si107": 0.65, "H155": 0.4, "O162": -0.74, "O163": -0.68, "mean of all atoms": 0.04}, "moments_muB": {"cell": 2.0, "Mo161": 1.51}, "gap_eV": {"r²SCAN+rVV10": 1.13, "HSE06-D3(BJ)": 2.24}, "dipole_e_Å": 0.82}], "notes_on_the_results": {"doubts": ["A lower electronic state turned up at intermediate 2 and the path's end, and was relaxed there. The path itself was followed in a higher one.", "The total spin changes between the saddle and intermediate 2. The crossing between the spin states wasn't calculated, and may lie higher or slow the step."]}}, {"sort": "scission of its Mo–acac bond", "equation": "MoO₂(acac)₂ → MoO₂(acac)* + acac*, opening one of the face's Si–Si bonds", "outcome": "DFT joined no sound path from the reactants to the product. A proposed top converged to a saddle, which wasn't followed down.", "doubts": ["Some of these results are doubtful; see the notes after them."], "values": [{"quantity": "barrier, from the bound molecule to the highest saddle", "eV": {"r²SCAN+rVV10": 1.74, "HSE06-D3(BJ)": 1.71, "optB88-vdW": 1.62, "rev-vdW-DF2": 1.63}, "agreement": "The slab's 4 methods with dispersion span 0.12 eV, or 7% of r²SCAN+rVV10's value."}, {"quantity": "energy of the highest saddle, from the reactants apart", "eV": {"r²SCAN+rVV10": 0.96, "HSE06-D3(BJ)": 0.68, "optB88-vdW": 0.61, "rev-vdW-DF2": 0.88}, "agreement": "The slab's 4 methods with dispersion agree on the sign, and span 0.35 eV, or 36% of r²SCAN+rVV10's value."}, {"quantity": "reaction energy with all the products on the surface, from the reactants apart", "eV": {"r²SCAN+rVV10": -0.32, "HSE06-D3(BJ)": -0.96, "optB88-vdW": -0.45, "rev-vdW-DF2": -0.21, "ωB97M-V": -1.1}, "agreement": "The slab's 5 methods with dispersion agree on the sign, and span 0.89 eV, or 278% of r²SCAN+rVV10's value."}], "states": [{"state": "the saddle", "lengths_Å": {"Mo161–Si102": 3.35, "O180–Si112": 1.74, "Mo161–O180": 4.43, "Mo161–O184": 2.03, "Si102–Si112": 3.38}, "imaginary_wavenumber_per_cm": 71, "bonded_neighbours_Å": {"Si102": "H150 1.55, Si84 2.34, Si86 2.35", "Si112": "H160 1.50, O180 1.74, Si96 2.34, Si94 2.36", "Mo161": "O162 1.69, O163 1.70, O170 2.00, O184 2.03, O166 2.15, H150 2.16", "O180": "C179 1.31, Si112 1.74", "O184": "C182 1.28, Mo161 2.03"}, "loewdin_charges_e": {"Si102": -0.1, "Si112": 0.6, "Mo161": 1.74, "O180": -0.42, "O184": -0.42, "mean of all atoms": 0.04}, "gap_eV": {"r²SCAN+rVV10": 0.7, "HSE06-D3(BJ)": 1.13}, "dipole_e_Å": 1.09}, {"state": "the surface after the step", "is": "a minimum", "energy_eV": -0.32, "lengths_Å": {"Mo161–Si102": 2.45, "O170–Si112": 1.74, "Mo161–O166": 6.28, "Mo161–O170": 4.73, "Si102–Si112": 4.28}, "bonded_neighbours_Å": {"Si102": "O162 1.65, Si84 2.34, Si86 2.35, Mo161 2.45", "Si112": "H160 1.50, O170 1.74, O166 1.90, Si94 2.38, Si96 2.44", "Mo161": "O163 1.67, O162 2.01, O180 2.09, O184 2.09, H150 1.74, Si102 2.45", "O166": "C165 1.28, Si112 1.90", "O170": "C168 1.30, Si112 1.74"}, "loewdin_charges_e": {"Si102": 0.65, "Si112": 0.83, "Mo161": 1.28, "O166": -0.44, "O170": -0.44, "mean of all atoms": 0.04}, "gap_eV": {"r²SCAN+rVV10": 1.62, "HSE06-D3(BJ)": 2.28}, "band_edges_from_the_vacuum_eV": {"r²SCAN+rVV10": {"highest_filled": -4.09, "lowest_empty": -2.48}, "HSE06-D3(BJ)": {"highest_filled": -4.49, "lowest_empty": -2.21}}, "dipole_e_Å": 1.45, "other_bonds_since_the_reactants": "Si102–O162, Si112–O166 and H150–Mo161 formed, and Si102–H150 parted"}], "notes_on_the_results": {"doubts": ["Its saddle is DFT's version of a proposed path's top, and wasn't joined to the reactants and the product, so a higher one may lie on the way.", "By the surface after the step, Si102–H150 parted too. The energies include that."]}}, {"sort": "exchange of its acac with the face's Si–H", "equation": "Si–H* + MoO₂(acac)₂ → Si–MoO₂(acac)* + Hacac", "reacting_bonds": {"where_the_path's_search_began": "at a SiH bonded to three Si, with that group's own hydrogen", "bonds_to_form": ["H153–O184", "Mo161–Si105"], "bonds_to_break": ["Si105–H153"], "bonds_free_to_break_or_stay": ["Mo161–O180", "Mo161–O184"]}, "outcome": "One saddle was found on the path. DFT relaxed another start at this site to a minimum with the by-product still adsorbed, and that gives the products on the surface. No way to it was joined.", "values": [{"quantity": "barrier, from the bound molecule to the highest saddle", "eV": {"r²SCAN+rVV10": 2.12, "HSE06-D3(BJ)": 2.17, "optB88-vdW": 2.13, "rev-vdW-DF2": 2.06, "ωB97M-V": 2.4}, "agreement": "The slab's 5 methods with dispersion span 0.34 eV, or 16% of r²SCAN+rVV10's value."}, {"quantity": "energy of the highest saddle, from the reactants apart", "eV": {"r²SCAN+rVV10": 1.34, "HSE06-D3(BJ)": 1.15, "optB88-vdW": 1.12, "rev-vdW-DF2": 1.3, "ωB97M-V": 1.46}, "agreement": "The slab's 5 methods with dispersion agree on the sign, and span 0.34 eV, or 25% of r²SCAN+rVV10's value."}, {"quantity": "reaction energy with all the products on the surface, from the reactants apart", "eV": {"r²SCAN+rVV10": 0.21, "HSE06-D3(BJ)": -0.21, "optB88-vdW": -0.02, "rev-vdW-DF2": 0.21, "ωB97M-V": -0.01}, "agreement": "The slab's 5 methods with dispersion disagree on the sign, and span 0.42 eV, or 200% of r²SCAN+rVV10's value."}, {"quantity": "reaction energy with the by-product in the gas, from the reactants apart"}, {"quantity": "desorption energy of the by-product, which includes the surface's relaxation afterwards, with no barrier searched for"}], "notes": ["HSE06-D3(BJ)'s values are less sure, since the program warned of the saddle (dispersion reference change)."], "states": [{"state": "the saddle", "is": "a saddle", "energy_eV": 1.34, "lengths_Å": {"H153–O184": 1.2, "Mo161–Si105": 3.14, "Si105–H153": 1.84, "Mo161–O180": 2.37, "Mo161–O184": 2.31}, "angles_deg": {"Si105–H153–O184": 171, "Mo161–O184–H153": 74, "H153–Si105–Mo161": 46, "O180–Mo161–Si105": 134, "O184–Mo161–Si105": 65}, "imaginary_wavenumber_per_cm": 1041, "bonded_neighbours_Å": {"Si105": "H153 1.84, Si89 2.36, Si95 2.37, Si103 2.42, Mo161 3.14", "H153": "O184 1.20, Si105 1.84", "Mo161": "O162 1.69, O163 1.70, O170 2.04, O166 2.15, O184 2.31, O180 2.37, Si105 3.14", "O180": "C179 1.25, Mo161 2.37", "O184": "H153 1.20, C182 1.32, Mo161 2.31"}, "loewdin_charges_e": {"Si105": -0.09, "H153": 0.2, "Mo161": 1.7, "O180": -0.44, "O184": -0.43, "mean of all atoms": 0.04}, "gap_eV": {"r²SCAN+rVV10": 1.52, "HSE06-D3(BJ)": 2.05}, "dipole_e_Å": 1.08}, {"state": "the surface after the step", "is": "a minimum", "lengths_Å": {"Mo161–Si105": 2.61}, "bonded_neighbours_Å": {"Si105": "Si95 2.35, Si89 2.37, Si103 2.41, Mo161 2.61", "Mo161": "O163 1.69, O162 1.70, O170 2.02, O166 2.12, Si105 2.61"}, "loewdin_charges_e": {"Si105": -0.08, "Mo161": 1.55, "mean of all atoms": 0.04}, "gap_eV": {"r²SCAN+rVV10": 1.75, "HSE06-D3(BJ)": 2.33}, "band_edges_from_the_vacuum_eV": {"r²SCAN+rVV10": {"highest_filled": -4.69, "lowest_empty": -2.94}, "HSE06-D3(BJ)": {"highest_filled": -4.94, "lowest_empty": -2.61}}, "dipole_e_Å": 0.99}, {"state": "the products together on the surface", "bonded_neighbours_Å": {"Si105": "Si95 2.35, Si89 2.35, Si103 2.41, Mo161 2.61", "H153": "O184 0.98", "Mo161": "O162 1.71, O163 1.71, O166 2.13, O180 2.13, O170 2.19, Si105 2.61", "O180": "C179 1.27, Mo161 2.13", "O184": "H153 0.98, C182 1.32"}, "loewdin_charges_e": {"Si105": -0.08, "H153": 0.42, "Mo161": 1.57, "O180": -0.45, "O184": -0.36, "mean of all atoms": 0.04}, "gap_eV": {"r²SCAN+rVV10": 1.55, "HSE06-D3(BJ)": 2.12}, "dipole_e_Å": 1.15}]}], "rates": {"about": "Rates are by transition-state theory, from each named method's energies on r²SCAN+rVV10's structures, with a value for each temperature. The spread is the range of the methods' logarithms. rev-vdW-DF2 and optB88-vdW are close kin, so their agreement shows little. Gases are ideal, with their translation, rigid rotation, symmetry number and spin. Calculated vibrations are r²SCAN+rVV10's harmonic ones, of the whole molecule and of the surface's light atoms that it engages. A small imaginary one counts as real, and any under 50 cm⁻¹ is raised to that. Estimated vibrations come from a rule of ours, which turns a gas's rigid motions into soft vibrations and is fitted to calculated ones, so their prefactors are only typical ones. On 919 calculated states, most of them outside that fit, it misses the free energy's thermal part by 12% on average (about 13-fold in a rate at 280 °C), and by far more with bulky ligands, so it's shifted to match a like calculated state where there is one. Every site is taken to cover 0.2 nm², to match the calculated one, to ignore its neighbours and to trap each molecule that strikes it while it's empty. Desorption follows from that by detailed balance. “At once” marks a constant over kT/h, about 10¹³ s⁻¹, where this theory fails and no spread is given. A reaction's rate is how fast an unreacted site is converted for good, if that were its only reaction. A product can fall back until its by-product leaves, or until a further step uses it up, which is assumed to take a second. Only the time that a site spends unreacted is counted, so a rate can exceed that step's. The rate includes the wait for a molecule, so it can't exceed the collisions, and methods that all reach that limit may still differ on the barrier. Tunnelling, other conformers and a weakly bound molecule's free gliding are left out, so the spread isn't the whole error. These are single steps on an ideal face, and not rates of growth.", "celsius": [150, 250, 350, 450], "gas_pressure_Pa": 10, "log10_collisions_with_a_site_per_second": [4.2, 4.1, 4.1, 4.0], "the_whole_molecule": {"vibrations": "calculated", "entropy_of_adsorption_J_per_mol_K_at_250_C_and_1_bar": -190, "desorption": {"log10_prefactor_per_second_at_250_C": 17.8, "arrhenius_activation_energy_eV_at_250_C": {"r²SCAN+rVV10": 0.68, "rev-vdW-DF2": 0.65, "optB88-vdW": 0.91, "HSE06-D3(BJ)": 0.92, "ωB97M-V": 0.83}, "log10_rate_constant_per_second": {"r²SCAN+rVV10": [9.7, 11.3, 12.3, 13.0], "rev-vdW-DF2": [10.0, 11.5, 12.5, "at once"], "optB88-vdW": [7.0, 9.1, 10.5, 11.5], "HSE06-D3(BJ)": [6.9, 9.0, 10.4, 11.4], "ωB97M-V": [7.9, 9.8, 11.1, 11.9], "spread": [3.1, 2.5, 2.1, null]}}, "log10_share_of_sites_taken_if_it_did_not_react": {"r²SCAN+rVV10": [-5.5, -7.2, -8.2, -9.0], "rev-vdW-DF2": [-5.9, -7.4, -8.5, -9.2], "optB88-vdW": [-2.9, -5.0, -6.4, -7.4], "HSE06-D3(BJ)": [-2.7, -4.9, -6.3, -7.3], "ωB97M-V": [-3.7, -5.7, -7.0, -7.9], "spread": [3.2, 2.5, 2.2, 1.9]}}, "reactions": [{"equation": "MoO₂(acac)₂ → MoC₁₀H₁₄O₅* + O*", "note": "By r²SCAN+rVV10 at 350 °C its product mostly falls back, so its rate rests on the assumed further step, and would be higher if that is quicker.", "vibrations": "calculated", "over_its_transition_state_from_the_bound_molecule": {"log10_prefactor_per_second_at_250_C": 11.5, "arrhenius_activation_energy_eV_at_250_C": {"r²SCAN+rVV10": 0.6, "rev-vdW-DF2": 0.55, "optB88-vdW": 0.58, "HSE06-D3(BJ)": 0.75}, "log10_rate_constant_per_second": {"r²SCAN+rVV10": [4.3, 5.7, 6.6, 7.3], "rev-vdW-DF2": [4.9, 6.2, 7.0, 7.6], "optB88-vdW": [4.6, 5.9, 6.8, 7.4], "HSE06-D3(BJ)": [2.5, 4.2, 5.4, 6.2], "spread": [2.4, 2.0, 1.6, 1.4]}}, "log10_reverse_rate_constant_per_second": {"r²SCAN+rVV10": [-3.8, -0.6, 1.6, 3.2], "rev-vdW-DF2": [-1.5, 1.3, 3.2, 4.6], "optB88-vdW": [-2.8, 0.2, 2.3, 3.8], "HSE06-D3(BJ)": [-8.6, -4.5, -1.6, 0.4], "spread": [7.1, 5.8, 4.8, 4.2]}, "log10_rate_of_first_reaching_its_product_per_site_per_second": {"r²SCAN+rVV10": [-1.2, -1.5, -1.6, -1.7], "rev-vdW-DF2": [-1.0, -1.3, -1.4, -1.6], "optB88-vdW": [1.7, 0.9, 0.4, 0.0], "HSE06-D3(BJ)": [-0.2, -0.7, -0.9, -1.1], "spread": [2.9, 2.4, 2.0, 1.7]}, "log10_rate_per_site_per_second_if_it_were_the_only_reaction": {"r²SCAN+rVV10": [-1.2, -1.6, -3.3, -4.9], "rev-vdW-DF2": [-1.0, -2.6, -4.6, -6.1], "optB88-vdW": [1.7, 0.5, -1.9, -3.8], "HSE06-D3(BJ)": [-0.2, -0.7, -1.0, -1.7], "spread": [2.9, 3.1, 3.6, 4.4]}}, {"equation": "Si–H* + MoO₂(acac)₂ → Si–(MoO₂(acac)₂·H)*", "vibrations": "calculated", "over_its_transition_state_from_the_bound_molecule": {"log10_prefactor_per_second_at_250_C": 11.9, "arrhenius_activation_energy_eV_at_250_C": {"r²SCAN+rVV10": 0.98, "rev-vdW-DF2": 0.88, "optB88-vdW": 0.98, "HSE06-D3(BJ)": 1.09}, "log10_rate_constant_per_second": {"r²SCAN+rVV10": [0.2, 2.4, 3.9, 5.0], "rev-vdW-DF2": [1.3, 3.3, 4.7, 5.7], "optB88-vdW": [0.2, 2.4, 4.0, 5.1], "HSE06-D3(BJ)": [-1.1, 1.3, 3.0, 4.3], "spread": [2.4, 2.0, 1.7, 1.4]}}, "log10_reverse_rate_constant_per_second": {"r²SCAN+rVV10": [-8.3, -4.5, -1.8, 0.1], "rev-vdW-DF2": [-2.6, 0.2, 2.1, 3.4], "optB88-vdW": [-3.5, -0.5, 1.5, 2.9], "HSE06-D3(BJ)": [-13.1, -8.3, -5.0, -2.7], "spread": [10.5, 8.5, 7.1, 6.1]}, "log10_chance_that_a_colliding_molecule_reacts_before_it_leaves": {"r²SCAN+rVV10": [-9.5, -8.9, -8.4, -8.3], "rev-vdW-DF2": [-8.7, -8.6, -9.9, -11.0], "optB88-vdW": [-6.8, -6.8, -8.0, -9.3], "HSE06-D3(BJ)": [-8.0, -7.6, -7.3, -7.1], "spread": [2.7, 2.1, 2.6, 3.9]}, "log10_rate_per_site_per_second_if_it_were_the_only_reaction": {"r²SCAN+rVV10": [-5.4, -4.7, -4.3, -4.3], "rev-vdW-DF2": [-4.5, -4.5, -5.8, -6.9], "optB88-vdW": [-2.6, -2.7, -3.9, -5.3], "HSE06-D3(BJ)": [-3.9, -3.5, -3.3, -3.1], "spread": [2.8, 2.0, 2.5, 3.8]}}, {"equation": "MoO₂(acac)₂ → MoO₂(acac)* + acac*, opening one of the face's Si–Si bonds", "note": "By r²SCAN+rVV10 at 250 °C its product mostly falls back, so its rate rests on the assumed further step, and would be higher if that is quicker.", "vibrations": "calculated and estimated", "over_its_transition_state_from_the_bound_molecule": {"log10_prefactor_per_second_at_250_C": 11.5, "log10_rate_constant_per_second": {"r²SCAN+rVV10": [-9.2, -5.2, -2.5, -0.6], "rev-vdW-DF2": [-7.8, -4.1, -1.6, 0.2], "optB88-vdW": [-7.7, -4.0, -1.5, 0.3], "HSE06-D3(BJ)": [-8.7, -4.8, -2.2, -0.3], "spread": [1.5, 1.2, 1.0, 0.9]}}, "log10_rate_per_site_per_second_if_it_were_the_only_reaction": {"r²SCAN+rVV10": [-14.7, -13.1, -13.4, -13.6], "rev-vdW-DF2": [-14.0, -14.1, -14.3, -14.4], "optB88-vdW": [-11.0, -11.7, -12.3, -12.8], "HSE06-D3(BJ)": [-11.4, -9.7, -8.7, -9.2], "spread": [3.7, 4.4, 5.6, 5.2]}}, {"equation": "Si–H* + MoO₂(acac)₂ → Si–MoO₂(acac)* + Hacac", "vibrations": "calculated and estimated", "over_its_transition_state_from_the_bound_molecule": {"log10_prefactor_per_second_at_250_C": 11.5, "log10_rate_constant_per_second": {"r²SCAN+rVV10": [-13.0, -8.3, -5.1, -2.8], "rev-vdW-DF2": [-12.2, -7.7, -4.6, -2.4], "optB88-vdW": [-13.1, -8.4, -5.2, -2.9], "HSE06-D3(BJ)": [-13.6, -8.8, -5.5, -3.2], "ωB97M-V": [-16.3, -11.0, -7.4, -4.8], "spread": [4.1, 3.3, 2.8, 2.4]}}, "log10_rate_per_site_per_second_if_it_were_the_only_reaction": {"r²SCAN+rVV10": [-18.5, -15.5, -13.4, -11.8], "rev-vdW-DF2": [-18.1, -15.1, -13.1, -11.6], "optB88-vdW": [-15.9, -13.4, -11.6, -10.3], "HSE06-D3(BJ)": [-16.3, -13.7, -11.9, -10.5], "ωB97M-V": [-20.0, -16.7, -14.4, -12.7], "spread": [4.1, 3.3, 2.8, 2.4]}}]}, "notes_on_the_results": {"doubts": ["D3's coefficients for Mo switch near these structures, by a step of about 0.11 eV for each such atom, so HSE06-D3(BJ)'s values are less sure."]}, "run_times": ["placing of the adsorbate's starts, by geometry alone: 9 s on 4 vCPUs (Intel Xeon).", "relaxations with a learned potential, and not DFT, 2 runs (191 atoms): 4 to 66 s each on one shared H100.", "anneals by molecular dynamics, and relaxations with a learned potential, and not DFT, 5 runs (176 to 191 atoms): 15 to 62 s each on one shared H100.", "search for poses with the learned potential PET-MAD-S 1.6.0 and D3 (191 atoms): 2,890 s on 16 vCPUs (AMD EPYC).", "r²SCAN+rVV10 relaxation, with the learned potential PET-MAD choosing the steps, 18 runs (160 to 191 atoms): 79 to 1,752 s each on 16 vCPUs (AMD EPYC, Intel Xeon).", "r²SCAN+rVV10 single point, with a search for lower electronic states, 19 runs (160 to 191 atoms): 178 to 3,004 s each on 16 vCPUs (AMD EPYC, Intel Xeon).", "r²SCAN+rVV10 relaxation of a molecule in the DFT code, with the learned potential PET-MAD choosing the steps (31 atoms): 45 s on 16 vCPUs (AMD EPYC).", "r²SCAN+rVV10 single point of a molecule in the DFT code, with a search for lower electronic states (31 atoms): 78 s on 16 vCPUs (AMD EPYC).", "a run of the DFT code that needed more memory, 9 runs (176 to 191 atoms): 403 to 1,961 s each on 16 vCPUs (AMD EPYC, Intel Xeon).", "r²SCAN+rVV10 single point, with a search for lower electronic states, 14 runs (191 atoms): 188 to 611 s each on 32 vCPUs (AMD EPYC, Intel Xeon).", "search for the step's paths with the learned potential PET-MAD and D3(BJ), 3 runs (191 atoms): 9,260 to 16,100 s each on 32 vCPUs (AMD EPYC).", "first guesses at the step's saddles with the learned potential PET-MAD and D3(BJ), 3 runs (191 atoms): 635 to 801 s each on 16 vCPUs (AMD EPYC, Intel Xeon).", "searches for saddles and their ends with a learned potential, and not DFT, 9 runs (191 atoms): 22 to 1,010 s each on one shared H100.", "turning groups about their bonds, with no energies, 3 runs: 4 to 6 s each on 4 vCPUs (AMD EPYC, Intel Xeon).", "checks of the proposed structures with the learned potential PET-MAD and D3(BJ), 3 runs (191 atoms): 240 to 349 s each on 8 vCPUs (Intel Xeon).", "r²SCAN+rVV10 search for saddles and their ends in the DFT code, with the learned potential PET-MAD choosing the steps, 5 runs (191 atoms): 4,778 to 21,387 s each on 32 vCPUs (AMD EPYC, Intel Xeon).", "r²SCAN+rVV10 relaxation, with the learned potential PET-MAD choosing the steps, 3 runs (191 atoms): 378 to 836 s each on 32 vCPUs (AMD EPYC, Intel Xeon).", "rev-vdW-DF2 single point of a molecule in the DFT code, with a search for lower electronic states (31 atoms): 27 s on 16 vCPUs (AMD EPYC).", "optB88-vdW single point of a molecule in the DFT code, with a search for lower electronic states (31 atoms): 25 s on 16 vCPUs (AMD EPYC).", "HSE06-D3(BJ) single point of a molecule in the DFT code, with a search for lower electronic states (31 atoms): 61 s on 16 vCPUs (AMD EPYC).", "rev-vdW-DF2 single point, with a search for lower electronic states, 5 runs (160 to 191 atoms): 148 to 400 s each on 16 vCPUs (AMD EPYC, Intel Xeon).", "optB88-vdW single point, with a search for lower electronic states, 5 runs (160 to 191 atoms): 149 to 516 s each on 16 vCPUs (AMD EPYC, Intel Xeon).", "HSE06-D3(BJ) single point, with a search for lower electronic states (160 atoms): 28 s on one H200.", "rev-vdW-DF2 single points on 4 structures in the DFT code, with a search for lower electronic states, 3 runs (191 atoms): 717 to 1,488 s each on 32 vCPUs (AMD EPYC, Intel Xeon).", "optB88-vdW single points on 4 structures in the DFT code, with a search for lower electronic states, 3 runs (191 atoms): 426 to 626 s each on 32 vCPUs (AMD EPYC).", "HSE06-D3(BJ) single points on 4 structures in the DFT code, with a search for lower electronic states, 3 runs (191 atoms): 3,995 to 8,293 s each on 32 vCPUs (AMD EPYC, Intel Xeon).", "search for the lowest product with the learned potential PET-MAD and D3(BJ) (191 atoms): 1,095 s on 16 vCPUs (AMD EPYC).", "r²SCAN+rVV10 search near a path's top in the DFT code, with the learned potential PET-MAD choosing the steps, 2 runs (191 atoms): 739 to 1,465 s each on 16 vCPUs (AMD EPYC, Intel Xeon).", "HSE06-D3(BJ) single point, with a search for lower electronic states, 4 runs (191 atoms): 698 to 1,573 s each on 32 vCPUs (AMD EPYC, Intel Xeon).", "ωB97M-V single point of a molecule in the DFT code, with a search for lower electronic states (31 atoms): 420 s on 16 vCPUs (Intel Xeon).", "ωB97M-V single point, with a search for lower electronic states (160 atoms): 195 s on one H200.", "a run of the DFT code that needed more memory, 4 runs (176 to 191 atoms): 1,725 to 4,468 s each on 32 vCPUs (AMD EPYC, Intel Xeon).", "a run of the DFT code that needed more memory, 3 runs (191 atoms): 1,904 to 24,329 s each on 60 vCPUs (AMD EPYC, Intel Xeon).", "ωB97M-V single point, with a search for lower electronic states, 2 runs (191 atoms): 6,538 to 10,191 s each on 32 vCPUs (AMD EPYC).", "r²SCAN+rVV10 relaxation of a molecule in the DFT code, with the learned potential PET-MAD choosing the steps, 2 runs (15 atoms): 62 to 71 s each on 8 vCPUs (Intel Xeon).", "r²SCAN+rVV10 single point of a molecule in the DFT code, with a search for lower electronic states, 2 runs (15 atoms): 26 to 69 s each on 8 vCPUs (AMD EPYC, Intel Xeon).", "rev-vdW-DF2 single point of a molecule in the DFT code, with a search for lower electronic states, 2 runs (15 atoms): 70 to 83 s each on 8 vCPUs (Intel Xeon).", "optB88-vdW single point of a molecule in the DFT code, with a search for lower electronic states, 2 runs (15 atoms): 68 to 83 s each on 8 vCPUs (Intel Xeon).", "HSE06-D3(BJ) single point of a molecule in the DFT code, with a search for lower electronic states, 2 runs (15 atoms): 97 to 112 s each on 8 vCPUs (Intel Xeon).", "ωB97M-V single point of a molecule in the DFT code, with a search for lower electronic states, 2 runs (15 atoms): 209 to 242 s each on 8 vCPUs (Intel Xeon).", "ωB97M-V single points on 4 structures in the DFT code, with a search for lower electronic states (191 atoms): 31,200 s on 32 vCPUs (AMD EPYC).", "r²SCAN+rVV10 force constants by finite differences in the DFT code, 23 runs (31 to 191 atoms): 337 to 5,896 s each on 16 vCPUs (AMD EPYC, Intel Xeon).", "r²SCAN+rVV10 force constants by finite differences in the DFT code, 10 runs (191 atoms): 1,530 to 4,908 s each on 32 vCPUs (AMD EPYC, Intel Xeon).", "ωB97M-V single point, with a search for lower electronic states (191 atoms): 5,071 s on 60 vCPUs (AMD EPYC)."]}